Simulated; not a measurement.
{"formula": "C12H14O3", "space_group": "P-1", "property": "orbital make-up of the electronic states", "method": {"name": "r²SCAN+rVV10, with Löwdin's projections of the states", "program": "our DFT code", "known_error": "In our tests on 61 crystals, our DFT code and VASP agreed within 0.05 eV on a centre and 1 point on a share nine times in ten, but another choice of orbitals often changes a share by 10 to 60% of itself, and typically moves a centre by 0.1 eV, or by 0.3 for an early metal's d and 0.7 for a metal's p."}, "notes": ["Our DFT code projects the states on free atoms' orbitals, made orthogonal by Löwdin's method, and our own script averages over energy, so counts and shares are approximate.", "A shell's centre is the mean energy of the middle 80% of its filled states, over all its element's atoms, and its marks are the means around their 10% and 90% points. Its count includes its share of the bonds, so a formally empty shell has one too.", "What a shell has below the lowest energy that is counted, as in the 2s bands of N, O and F, is left out, so its count can be short.", "Energies are from the valence-band top, and states are counted down to −12 eV. A shell may have gaps between its marks, so its centre is a mean and needn't be a level. Weight in a distant band can pull a mark far out, and the centre too.", "The shares of the highest filled and the lowest empty state are means over any states that are degenerate with them. Those within 0.3 eV can differ, since a flatter band nearby can outweigh that state.", "The rest of the states lies in shells that aren't named, such as most elements' outer s, or in no orbital, as between the atoms.", "The remaining notes are on the crystal's structure and ground state.", "In a crystal of molecules, the gap in r²SCAN+rVV10 was typically 35 to 45% narrower than by G₀W₀ in our tests."], "values": {"filled_shells": {"C 2p": {"electrons_per_atom": 2.8, "centre_eV": -4.26, "lower_mark_eV": -8.6, "upper_mark_eV": -0.7}, "H 1s": {"electrons_per_atom": 0.7, "centre_eV": -5.26, "lower_mark_eV": -9.5, "upper_mark_eV": -2.2}, "O 2p": {"electrons_per_atom": 4.5, "centre_eV": -3.63, "lower_mark_eV": -7.6, "upper_mark_eV": -0.6}}, "shares_within_0.3_eV_of_the_valence_band_top_percent": {"O 2p": 60, "C 2p": 34, "H 1s": 3, "the rest": 3}, "shares_within_0.3_eV_of_the_conduction_band_bottom_percent": {"C 2p": 61, "O 2p": 26, "H 1s": 3, "the rest": 10}, "shares_of_the_highest_filled_state_percent": {"O 2p": 59, "C 2p": 37, "H 1s": 2, "the rest": 2}, "shares_of_the_lowest_empty_state_percent": {"C 2p": 60, "O 2p": 25, "H 1s": 4, "the rest": 10}}, "structure": {"cell": {"a": 7.099, "b": 7.879, "c": 9.965, "alpha": 72.72, "beta": 71.52, "gamma": 80.31}, "sites": [["C", "2i", 0.0136, 0.0987, 0.3333], ["C", "2i", 0.0199, 0.9435, 0.2694], ["C", "2i", 0.0258, 0.5767, 0.1498], ["C", "2i", 0.1786, 0.9628, 0.757], ["C", "2i", 0.1967, 0.9418, 0.1359], ["C", "2i", 0.2197, 0.4997, 0.0602], ["C", "2i", 0.2212, 0.6121, 0.1543], ["C", "2i", 0.2806, 0.5799, 0.4185], ["C", "2i", 0.3199, 0.6173, 0.2579], ["C", "2i", 0.3271, 0.778, 0.128], ["C", "2i", 0.3635, 0.0594, 0.682], ["C", "2i", 0.4693, 0.5013, 0.3256], ["H", "2i", 0.0047, 0.8166, 0.3526], ["H", "2i", 0.0598, 0.5157, 0.7548], ["H", "2i", 0.0598, 0.3184, 0.91], ["H", "2i", 0.1646, 0.8946, 0.8717], ["H", "2i", 0.1665, 0.4906, 0.4879], ["H", "2i", 0.2612, 0.5558, 0.9424], ["H", "2i", 0.2592, 0.358, 0.096], ["H", "2i", 0.2962, 0.6843, 0.4639], ["H", "2i", 0.369, 0.1304, 0.5687], ["H", "2i", 0.3644, 0.1543, 0.7423], ["H", "2i", 0.3918, 0.4469, 0.6888], ["H", "2i", 0.4658, 0.7968, 0.0408], ["H", "2i", 0.4968, 0.967, 0.683], ["H", "2i", 0.4798, 0.3604, 0.332], ["O", "2i", 0.1212, 0.1534, 0.3798], ["O", "2i", 0.1657, 0.8261, 0.6832], ["O", "2i", 0.2243, 0.0777, 0.0351]], "relaxed_in": "r²SCAN+rVV10", "starting_structure": "a measured one from the Crystallography Open Database"}, "ground_state": {"method": "r²SCAN+rVV10", "program": "our DFT code", "energy_above_hull_meV_per_atom": 288, "magnetic_order": "none"}, "notes_on_the_results": {"notes": ["The remaining notes are on the crystal's structure and ground state.", "Its volume ends 5% smaller than in the measured structure from which it began. The calculation leaves out thermal and zero-point expansion."]}, "run_times": {"this_property": ["Our DFT code, r²SCAN+rVV10 single point with density of states (58 atoms, 48 k-points, 432-point k-mesh for the density of states): 1.9 min on 16 vCPUs (AMD EPYC)."]}}